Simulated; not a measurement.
{"formula": "Hf2Zn2Al", "space_group": "Cmmm", "property": "Bader charges", "method": {"name": "r²SCAN, with Bader's analysis of the density", "program": "our DFT code", "known_error": "In our tests on over 100 crystals, our DFT code's and VASP's mean charges of an element differed by 0.01 e in the median, and by about 0.3 e at most, in perchlorates, where our DFT code's match a calculation with all the electrons."}, "notes": ["A Bader charge is not an oxidation state: in a salt it's usually smaller, and in an alloy it also counts how the atoms share the space.", "Our own script averages the atoms' charges, and gives any maximum of the density on a bond between two like atoms of a non-metal or metalloid to those atoms.", "Electrons between the atoms, as in an electride, count as an atom's unless the density has a maximum there.", "The values leave out spin–orbit coupling."], "structure": {"cell": {"a": 4.236, "b": 13.199, "c": 3.084}, "sites": [["Hf", "4i", 0, 0.1162, 0], ["Zn", "4j", 0, 0.3005, 0.5], ["Al", "2c", 0.5, 0, 0.5]], "relaxed_in": "r²SCAN", "starting_structure": "a calculated one from the Alexandria database"}, "values": {"mean_charges_e": {"Hf": 1.04, "Zn": -0.96, "Al": -0.16}, "mean_basin_volumes_Å3": {"Hf": 16.7, "Zn": 17.7, "Al": 17.4}}, "ground_state": {"method": "r²SCAN", "program": "our DFT code", "energy_above_hull_meV_per_atom": 26, "magnetic_order": "none"}, "run_times": {"this_property": ["Our DFT code, r²SCAN single point with Bader charges (5 atoms, 1,080 k-points): 22 s on 4 vCPUs (AMD EPYC)."]}}